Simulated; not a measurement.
{"series": "Responses to fields and strains: Al0.67Sc0.33N with 4 X on cation sites, in a cell of 48 formula units, as a film at +1% strain", "what_changes": "the element X", "about": "These values are gathered from the members' own records, and the series may have further members that aren't given here. A pair of members is compared in the methods that have both. The methods disagree on it if two put it in opposite orders, each by more than any stated margin, and it's otherwise too close to tell if one is within that margin. Signs are counted likewise. A percentage is null where the mean size is within the margin. Agreement between methods doesn't show that they're right.", "quantities": [{"quantity": "the wurtzite phase's static permittivity along c", "methods_and_checks": ["DFT, for one domain at 0 K, from structures that the learned potential PET-MAD proposed. Each functional has its own relaxations. Against measurements, the static permittivity of stress-free cells in r²SCAN+rVV10 had errors of −35 to +15% (9 values) in AlN and its alloys."], "members": [{"member": "B", "r²SCAN+rVV10": 17.29, "r²SCAN": 17.33, "PBEsol": 19.05, "LDA": 18.65}, {"member": "Y", "r²SCAN+rVV10": 14.85, "r²SCAN": 14.8, "PBEsol": 16.2, "LDA": 16.04}, {"member": "La", "r²SCAN+rVV10": 15.72, "r²SCAN": 15.75, "PBEsol": 16.95, "LDA": 16.71}, {"member": "Ga", "r²SCAN+rVV10": 14.0, "r²SCAN": 13.93, "PBEsol": 15.13, "LDA": 15.01}], "agreement": {"margin": 0.05, "all methods": {"on_each_member's_sign": {"agree": 4, "disagree": 0}, "on_each_pair's_order": {"agree": 6, "disagree": 0}}, "r²SCAN against r²SCAN+rVV10": {"on_each_member's_sign": {"agree": 4, "disagree": 0}, "on_each_pair's_order": {"agree": 6, "disagree": 0}, "mean_difference": -0.0125, "mean_absolute_difference_as_percent_of_the_mean_size": 0.3, "mean_absolute_difference_in_changes_between_members_as_percent_of_their_mean_size": 3.8}, "PBEsol against r²SCAN+rVV10": {"on_each_member's_sign": {"agree": 4, "disagree": 0}, "on_each_pair's_order": {"agree": 6, "disagree": 0}, "mean_difference": 1.37, "mean_absolute_difference_as_percent_of_the_mean_size": 8.8, "mean_absolute_difference_in_changes_between_members_as_percent_of_their_mean_size": 18.7}, "LDA against r²SCAN+rVV10": {"on_each_member's_sign": {"agree": 4, "disagree": 0}, "on_each_pair's_order": {"agree": 6, "disagree": 0}, "mean_difference": 1.14, "mean_absolute_difference_as_percent_of_the_mean_size": 7.4, "mean_absolute_difference_in_changes_between_members_as_percent_of_their_mean_size": 12.0}}}, {"quantity": "the wurtzite phase's e33, in C/m²", "methods_and_checks": ["DFT, for one domain at 0 K, from structures that the learned potential PET-MAD proposed. Each functional has its own relaxations. Against measurements, the constants e of stress-free cells in r²SCAN+rVV10 had errors of −13 to +24% (14 values) in AlN and its alloys."], "members": [{"member": "B", "r²SCAN+rVV10": 2.59, "r²SCAN": 2.42, "PBEsol": 2.86, "LDA": 3.12}, {"member": "Y", "r²SCAN+rVV10": 2.94, "r²SCAN": 2.84, "PBEsol": 3.19, "LDA": 3.36}, {"member": "La", "r²SCAN+rVV10": 2.63, "r²SCAN": 2.57, "PBEsol": 2.81, "LDA": 2.92}, {"member": "Ga", "r²SCAN+rVV10": 2.84, "r²SCAN": 2.72, "PBEsol": 3.02, "LDA": 3.21}], "agreement": {"margin": 0.015, "all methods": {"on_each_member's_sign": {"agree": 4, "disagree": 0}, "on_each_pair's_order": {"agree": 5, "disagree": 1}}, "r²SCAN against r²SCAN+rVV10": {"on_each_member's_sign": {"agree": 4, "disagree": 0}, "on_each_pair's_order": {"agree": 6, "disagree": 0}, "mean_difference": -0.112, "mean_absolute_difference_as_percent_of_the_mean_size": 4.1, "mean_absolute_difference_in_changes_between_members_as_percent_of_their_mean_size": 27.8}, "PBEsol against r²SCAN+rVV10": {"on_each_member's_sign": {"agree": 4, "disagree": 0}, "on_each_pair's_order": {"agree": 5, "disagree": 1}, "mean_difference": 0.22, "mean_absolute_difference_as_percent_of_the_mean_size": 8.0, "mean_absolute_difference_in_changes_between_members_as_percent_of_their_mean_size": 27.0}, "LDA against r²SCAN+rVV10": {"on_each_member's_sign": {"agree": 4, "disagree": 0}, "on_each_pair's_order": {"agree": 5, "disagree": 1}, "mean_difference": 0.403, "mean_absolute_difference_as_percent_of_the_mean_size": 14.6, "mean_absolute_difference_in_changes_between_members_as_percent_of_their_mean_size": 61.1}}}, {"quantity": "the wurtzite phase's d33 with its plane clamped, in pm/V", "methods_and_checks": ["DFT, for one domain at 0 K, from structures that the learned potential PET-MAD proposed. Each functional has its own relaxations. Against measurements, the constants d of stress-free cells in r²SCAN+rVV10 had errors of −22 to +28% (9 values) in AlN and its alloys."], "members": [{"member": "B", "r²SCAN+rVV10": 14.36, "r²SCAN": 13.33, "PBEsol": 18.43, "LDA": 19.48}, {"member": "Y", "r²SCAN+rVV10": 16.89, "r²SCAN": 16.05, "PBEsol": 21.17, "LDA": 21.79}, {"member": "La", "r²SCAN+rVV10": 13.33, "r²SCAN": 13.01, "PBEsol": 15.86, "LDA": 15.75}, {"member": "Ga", "r²SCAN+rVV10": 15.13, "r²SCAN": 14.26, "PBEsol": 18.35, "LDA": 19.23}], "agreement": {"margin": 0.05, "all methods": {"on_each_member's_sign": {"agree": 4, "disagree": 0}, "on_each_pair's_order": {"agree": 5, "disagree": 1}}, "r²SCAN against r²SCAN+rVV10": {"on_each_member's_sign": {"agree": 4, "disagree": 0}, "on_each_pair's_order": {"agree": 6, "disagree": 0}, "mean_difference": -0.765, "mean_absolute_difference_as_percent_of_the_mean_size": 5.1, "mean_absolute_difference_in_changes_between_members_as_percent_of_their_mean_size": 18.9}, "PBEsol against r²SCAN+rVV10": {"on_each_member's_sign": {"agree": 4, "disagree": 0}, "on_each_pair's_order": {"agree": 5, "disagree": 1}, "mean_difference": 3.53, "mean_absolute_difference_as_percent_of_the_mean_size": 23.6, "mean_absolute_difference_in_changes_between_members_as_percent_of_their_mean_size": 53.3}, "LDA against r²SCAN+rVV10": {"on_each_member's_sign": {"agree": 4, "disagree": 0}, "on_each_pair's_order": {"agree": 5, "disagree": 1}, "mean_difference": 4.13, "mean_absolute_difference_as_percent_of_the_mean_size": 27.7, "mean_absolute_difference_in_changes_between_members_as_percent_of_their_mean_size": 77.7}}}, {"quantity": "the wurtzite phase's thickness coupling kt², in %", "methods_and_checks": ["DFT, for one domain at 0 K, from structures that the learned potential PET-MAD proposed. Each functional has its own relaxations. Against measurements, the coupling of stress-free cells in r²SCAN+rVV10 had errors of −4 to +94% (7 values) in AlN and its alloys."], "members": [{"member": "B", "r²SCAN+rVV10": 19.6, "r²SCAN": 17.4, "PBEsol": 23.8, "LDA": 26.9}, {"member": "Y", "r²SCAN+rVV10": 27.4, "r²SCAN": 25.8, "PBEsol": 32.0, "LDA": 34.0}, {"member": "La", "r²SCAN+rVV10": 20.1, "r²SCAN": 19.3, "PBEsol": 22.9, "LDA": 23.7}, {"member": "Ga", "r²SCAN+rVV10": 25.7, "r²SCAN": 23.9, "PBEsol": 29.3, "LDA": 31.7}], "agreement": {"margin": 0.15, "all methods": {"on_each_member's_sign": {"agree": 4, "disagree": 0}, "on_each_pair's_order": {"agree": 5, "disagree": 1}}, "r²SCAN against r²SCAN+rVV10": {"on_each_member's_sign": {"agree": 4, "disagree": 0}, "on_each_pair's_order": {"agree": 6, "disagree": 0}, "mean_difference": -1.6, "mean_absolute_difference_as_percent_of_the_mean_size": 6.9, "mean_absolute_difference_in_changes_between_members_as_percent_of_their_mean_size": 15.2}, "PBEsol against r²SCAN+rVV10": {"on_each_member's_sign": {"agree": 4, "disagree": 0}, "on_each_pair's_order": {"agree": 5, "disagree": 1}, "mean_difference": 3.8, "mean_absolute_difference_as_percent_of_the_mean_size": 16.4, "mean_absolute_difference_in_changes_between_members_as_percent_of_their_mean_size": 20.7}, "LDA against r²SCAN+rVV10": {"on_each_member's_sign": {"agree": 4, "disagree": 0}, "on_each_pair's_order": {"agree": 5, "disagree": 1}, "mean_difference": 5.87, "mean_absolute_difference_as_percent_of_the_mean_size": 25.3, "mean_absolute_difference_in_changes_between_members_as_percent_of_their_mean_size": 40.3}}}, {"quantity": "the wurtzite phase's C33, in GPa", "methods_and_checks": ["DFT, for one domain at 0 K, from structures that the learned potential PET-MAD proposed. Each functional has its own relaxations. Against measurements, the stiffness of stress-free cells in r²SCAN+rVV10 had errors of −16 to +14% (19 values) in AlN and its alloys."], "members": [{"member": "B", "r²SCAN+rVV10": 181.0, "r²SCAN": 181.0, "PBEsol": 155.0, "LDA": 160.0}, {"member": "Y", "r²SCAN+rVV10": 174.0, "r²SCAN": 177.0, "PBEsol": 151.0, "LDA": 154.0}, {"member": "La", "r²SCAN+rVV10": 198.0, "r²SCAN": 197.0, "PBEsol": 177.0, "LDA": 185.0}, {"member": "Ga", "r²SCAN+rVV10": 187.0, "r²SCAN": 191.0, "PBEsol": 165.0, "LDA": 167.0}], "agreement": {"margin": 1.5, "all methods": {"on_each_member's_sign": {"agree": 4, "disagree": 0}, "on_each_pair's_order": {"agree": 6, "disagree": 0}}, "r²SCAN against r²SCAN+rVV10": {"on_each_member's_sign": {"agree": 4, "disagree": 0}, "on_each_pair's_order": {"agree": 6, "disagree": 0}, "mean_difference": 1.5, "mean_absolute_difference_as_percent_of_the_mean_size": 1.1, "mean_absolute_difference_in_changes_between_members_as_percent_of_their_mean_size": 23.1}, "PBEsol against r²SCAN+rVV10": {"on_each_member's_sign": {"agree": 4, "disagree": 0}, "on_each_pair's_order": {"agree": 6, "disagree": 0}, "mean_difference": -23.0, "mean_absolute_difference_as_percent_of_the_mean_size": 12.4, "mean_absolute_difference_in_changes_between_members_as_percent_of_their_mean_size": 20.5}, "LDA against r²SCAN+rVV10": {"on_each_member's_sign": {"agree": 4, "disagree": 0}, "on_each_pair's_order": {"agree": 6, "disagree": 0}, "mean_difference": -18.5, "mean_absolute_difference_as_percent_of_the_mean_size": 10.0, "mean_absolute_difference_in_changes_between_members_as_percent_of_their_mean_size": 30.8}}}]}